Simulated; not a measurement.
{"material": "Co₂Si on 3C-SiC(110)", "family": "contacts to silicon carbide", "design": {"semiconductor": "3C-SiC", "face": "(110)", "contact": "Co2Si"}, "name": "Co₂Si on 3C-SiC(110)", "semiconductor": "3C-SiC", "semiconductor_face": "(110)", "contact": "Co2Si", "contact_structure": "Co₂Si type", "contact_space_group": "Pnma", "spin": "collinear, started from parallel moments", "terminating_element": null, "segregated_element": null, "method": "Periodic cells of alternating semiconductor and contact, each with two interfaces and its own orientation of the contact, which takes the strain. The learned potential PET-MAD chose each cell's endings and arrangement. Our DFT code then relaxed all but the semiconductor's middle in r²SCAN (PAW, 480 eV). A barrier joins r²SCAN's Fermi level to the bulk's HSE06 band edges through the electrostatic potential in that middle, with spin–orbit coupling in the valence edge. It and the interface energy are means of the cell's two interfaces. The interface energy is against the bulk semiconductor and the strained contact, whose strain energy is r²SCAN's, at the chemical potentials given, which are in the middle of any range that is left free, and against the pure element for any added atoms. What any stress in that crystal adds to their difference is taken out. The comparison with measurements doesn't test that strain energy. The interface energy with no reservoir has each cell at the potentials that favour it least, of those that the two crystals allow. A relaxation has settled once its forces are under 0.12 eV/Å and the next step promises under 0.03 eV, or once they are under 0.35 eV/Å and two steps have gained under 0.03 eV.", "check_against_measurements": {"summary": "This method failed its comparison with measurements on such contacts. Against 8 published barriers of cleanly laid or reacted contacts on bare 6H-SiC, it was 0.39 eV off (root mean square), and 0.18 eV too high on average. Seven more, on oxygen-covered 3C-SiC, were 0.71 eV too low. Over all 15, the difference between two contacts was 0.51 eV off, which is worse than the 0.41 eV of predicting none, and had the right sign in only 12 of 23 pairs that differ by 0.2 eV or more. Most compounds, and interface energies, are unchecked. The calculated gaps are 0.11 to 0.14 eV under the measured ones in Hara's thesis (Kyoto University). So these values are this method's, and aren't known to be a real contact's.", "properties": {}}, "notes": ["with one cell, the barrier is that of the arrangement found, and another search could give a different one", "every interface is clean and at 0 K; the search lets the outer 3 to 4 Å of each crystal mix, which for a reactive metal can take up most or all of the contact, as that may be only 11 Å thick", "the search is short and can miss the lowest arrangement, and the barriers have no image lowering or band bending", "the k-mesh is shifted to leave out the zone's centre, so states at a band's very edge aren't sampled; a negative barrier means that the Fermi level lies in the band, and its size is rough", "VASP supplied the band edges' small steps from the k-mesh to the true extrema, and the spin–orbit shift"], "electron_barrier_eV": 0.57, "hole_barrier_eV": 1.66, "hse06_band_gap_eV": 2.22, "interface_energy_J_per_m2": 2.35, "interface_energy_with_no_reservoir_J_per_m2": 2.59, "values_are": "means over the cells", "cells_without_a_result": 0, "barrier_standard_error_eV": 0.27, "barrier_standard_error_is": "from the 0.27 eV by which such a contact's cells usually scatter", "chemical_potentials_against_the_elements_eV": {"Si": -0.36, "C": -0.36, "Co": -0.32}, "cells": [{"contact_face": "(001)", "contact_strains_percent": [3.6, -4.0], "area_angstrom2": 53.6, "formula": "C48Co43Si74", "electron_barrier_eV": 0.57, "hole_barrier_eV": 1.66, "interface_energy_J_per_m2": 2.35, "k_mesh": [4, 4, 1], "largest_force_eV_per_angstrom": 0.06, "relaxation_settled": true, "thickest_mixed_layer_angstrom": 0.0, "contact_atoms": 67, "contact_atoms_over_3.6_angstrom_from_the_semiconductors": 40, "structure_from_the_learned_potential": {"lattice_angstrom": [[6.157, 0.0, 0.0], [0.0, 8.707, 0.0], [-1.712, 2.333, 32.58]], "species": ["Co", "Co", "Co", "Co", "Co", "Co", "Si", "Si", "Si", "Co", "Co", "Co", "Co", "Si", "Si", "Co", "Co", "Si", "Co", "Si", "Si", "C", "C", "Si", "C", "Si", "Si", "C", "Si", "C", "C", "Si", "Si", "C", "C", "Si", "Si", "C", "Si", "C", "Si", "C", "Si", "C", "Si", "C", "Si", "C", "Si", "C", "Si", "C", "Si", "C", "Si", "C", "Si", "C", "Si", "C", "Si", "C", "Si", "C", "Si", "C", "Si", "C", "Si", "C", "Si", "C", "Si", "C", "Si", "C", "Si", "C", "Si", "C", "Si", "C", "Si", "C", "Si", "C", "Si", "C", "Si", "C", "Si", "C", "Si", "C", "Si", "C", "Si", "C", "Si", "C", "Si", "Si", "C", "C", "C", "Si", "C", "Si", "C", "C", "C", "Si", "Si", "C", "Si", "Si", "Si", "Si", "Si", "Co", "Co", "Si", "Co", "Co", "Co", "Co", "Si", "Si", "Si", "Co", "Co", "Co", "Co", "Co", "Co", "Si", "Si", "Si", "Co", "Co", "Co", "Co", "Co", "Co", "Si", "Si", "Si", "Co", "Co", "Co", "Co", "Co", "Co", "Si", "Si", "Si", "Co", "Co", "Co", "Co", "Co", "Co", "Si", "Si", "Si"], "cartesian_positions_angstrom": [[0.961, 4.961, -13.159], [5.08, 7.86, -13.125], [3.048, 2.052, -13.059], [2.997, 6.381, -12.803], [0.943, 0.587, -12.725], [5.082, 3.503, -12.558], [0.953, 7.133, -12.008], [2.993, 4.147, -11.913], [5.056, 1.342, -11.883], [3.184, 0.001, -11.643], [1.114, 2.929, -11.622], [5.293, 5.801, -11.601], [1.551, 5.446, -10.739], [3.445, 6.68, -10.697], [1.315, 0.929, -10.57], [5.691, 8.253, -10.517], [3.17, 2.205, -10.219], [6.03, 4.115, -10.141], [3.854, 4.664, -9.831], [3.775, 0.169, -9.578], [1.502, 6.525, -8.64], [6.091, 7.579, -8.553], [3.123, 3.351, -8.505], [1.58, 2.258, -8.457], [0.005, 3.228, -8.448], [4.603, 6.45, -8.415], [4.605, 2.236, -8.372], [3.094, 7.627, -8.366], [0.0, 8.677, -7.012], [1.536, 5.461, -6.987], [1.545, 1.088, -6.961], [3.07, 4.382, -6.949], [0.015, 4.36, -6.928], [4.62, 1.069, -6.906], [4.626, 5.41, -6.87], [3.07, -0.005, -6.865], [4.627, 6.535, -5.373], [3.07, 3.267, -5.403], [4.62, 2.186, -5.379], [3.075, 7.608, -5.359], [1.534, 6.525, -5.412], [6.163, 3.266, -5.389], [1.536, 2.176, -5.393], [6.163, 7.628, -5.413], [0.0, 0.0, -3.848], [4.618, 5.442, -3.848], [0.0, 4.354, -3.848], [4.618, 1.088, -3.848], [3.079, 0.0, -3.848], [1.539, 5.442, -3.848], [3.079, 4.354, -3.848], [1.539, 1.088, -3.848], [1.539, 2.177, -2.309], [0.0, 7.619, -2.309], [1.539, 6.531, -2.309], [0.0, 3.265, -2.309], [4.618, 2.177, -2.309], [3.079, 7.619, -2.309], [4.618, 6.531, -2.309], [3.079, 3.265, -2.309], [3.079, 4.354, -0.77], [1.539, 1.088, -0.77], [3.079, 0.0, -0.77], [1.539, 5.442, -0.77], [6.157, 4.354, -0.77], [4.618, 1.088, -0.77], [6.157, 0.0, -0.77], [4.618, 5.442, -0.77], [4.618, 6.531, 0.77], [3.079, 3.265, 0.77], [4.618, 2.177, 0.77], [3.079, 7.619, 0.77], [1.539, 6.531, 0.77], [0.0, 3.265, 0.77], [1.539, 2.177, 0.77], [0.0, 7.619, 0.77], [0.0, 0.0, 2.309], [4.618, 5.442, 2.309], [0.0, 4.354, 2.309], [4.618, 1.088, 2.309], [3.079, 0.0, 2.309], [1.539, 5.442, 2.309], [3.079, 4.354, 2.309], [1.539, 1.088, 2.309], [1.539, 2.177, 3.848], [0.0, 7.619, 3.848], [1.539, 6.531, 3.848], [0.0, 3.265, 3.848], [4.618, 2.177, 3.848], [3.079, 7.619, 3.848], [4.618, 6.531, 3.848], [3.079, 3.265, 3.848], [3.083, 4.369, 5.385], [1.54, 1.086, 5.386], [3.074, -0.01, 5.393], [1.535, 5.448, 5.4], [-0.004, 4.356, 5.393], [4.615, 1.068, 5.376], [0.004, -0.003, 5.388], [4.625, 5.456, 5.396], [1.545, 2.2, 6.896], [4.605, 2.158, 6.899], [6.133, 3.231, 6.913], [3.092, 3.249, 6.908], [3.07, 7.598, 6.94], [4.627, 6.54, 6.966], [0.018, 7.64, 6.955], [1.531, 6.521, 6.971], [1.508, 5.331, 8.386], [4.586, 1.065, 8.429], [1.606, 1.135, 8.438], [3.135, 4.396, 8.422], [0.02, 0.079, 8.452], [4.609, 5.486, 8.472], [3.099, 8.657, 8.478], [6.081, 4.315, 8.48], [1.834, 2.467, 9.779], [4.489, 2.004, 10.054], [1.613, 5.154, 10.255], [1.676, 0.196, 10.298], [4.052, 6.285, 10.317], [5.995, 7.47, 10.428], [6.142, 3.367, 10.562], [3.398, 3.785, 10.79], [5.562, 0.779, 11.508], [1.621, 6.795, 11.584], [3.467, 8.095, 11.606], [5.299, 5.071, 11.752], [1.14, 2.047, 11.954], [3.318, 1.533, 12.271], [1.308, 4.418, 12.467], [5.415, 7.241, 12.555], [3.394, 5.812, 12.877], [5.362, 2.955, 12.907], [1.318, 0.028, 12.983], [5.427, 0.779, 13.741], [1.323, 6.536, 13.768], [3.329, 3.667, 13.527], [3.543, 8.133, 13.961], [5.584, 5.218, 14.022], [1.503, 2.368, 14.054], [5.939, 7.657, 14.913], [1.872, 4.732, 14.893], [3.877, 1.9, 14.838], [4.049, 6.33, 15.196], [6.092, 3.421, 15.204], [2.029, 0.524, 15.192], [6.131, 1.263, 15.941], [2.027, 7.056, 15.963], [4.063, 4.165, 15.957], [4.075, 8.518, 16.4], [6.127, 5.608, 16.428], [2.025, 2.718, 16.431], [6.126, 7.775, 17.185], [1.996, 4.865, 17.196], [4.057, 1.992, 17.143], [3.888, 6.206, 17.513], [5.941, 3.318, 17.485], [1.856, 0.404, 17.454], [5.582, 0.896, 18.322], [1.496, 6.668, 18.387], [3.54, 3.788, 18.385], [3.38, 8.03, 18.686], [5.452, 5.128, 18.69], [1.341, 2.228, 18.637]]}, "structure_relaxed_in_r2scan": {"lattice_angstrom": [[6.157, 0.0, 0.0], [0.0, 8.707, 0.0], [-1.69, 2.361, 32.706]], "species": ["Co", "Co", "Co", "Co", "Co", "Co", "Si", "Si", "Si", "Co", "Co", "Co", "Co", "Si", "Si", "Co", "Co", "Si", "Co", "Si", "Si", "C", "C", "Si", "C", "Si", "Si", "C", "Si", "C", "C", "Si", "Si", "C", "C", "Si", "Si", "C", "Si", "C", "Si", "C", "Si", "C", "Si", "C", "Si", "C", "Si", "C", "Si", "C", "Si", "C", "Si", "C", "Si", "C", "Si", "C", "Si", "C", "Si", "C", "Si", "C", "Si", "C", "Si", "C", "Si", "C", "Si", "C", "Si", "C", "Si", "C", "Si", "C", "Si", "C", "Si", "C", "Si", "C", "Si", "C", "Si", "C", "Si", "C", "Si", "C", "Si", "C", "Si", "C", "Si", "C", "Si", "Si", "C", "C", "C", "Si", "C", "Si", "C", "C", "C", "Si", "Si", "C", "Si", "Si", "Si", "Si", "Si", "Co", "Co", "Si", "Co", "Co", "Co", "Co", "Si", "Si", "Si", "Co", "Co", "Co", "Co", "Co", "Co", "Si", "Si", "Si", "Co", "Co", "Co", "Co", "Co", "Co", "Si", "Si", "Si", "Co", "Co", "Co", "Co", "Co", "Co", "Si", "Si", "Si", "Co", "Co", "Co", "Co", "Co", "Co", "Si", "Si", "Si"], "cartesian_positions_angstrom": [[0.988, 4.926, -13.214], [5.083, 7.826, -13.156], [3.046, 2.019, -13.054], [2.999, 6.365, -12.853], [0.948, 0.54, -12.751], [5.095, 3.479, -12.642], [0.922, 7.068, -12.081], [3.026, 4.155, -11.902], [5.112, 1.352, -11.869], [3.274, -0.005, -11.682], [1.146, 2.925, -11.651], [5.288, 5.739, -11.625], [1.573, 5.457, -10.765], [3.464, 6.653, -10.735], [1.383, 0.932, -10.606], [5.785, 8.231, -10.517], [3.214, 2.18, -10.204], [6.058, 4.096, -10.195], [3.862, 4.669, -9.758], [3.819, 0.132, -9.604], [1.521, 6.532, -8.66], [6.091, 7.565, -8.539], [3.116, 3.319, -8.484], [1.575, 2.248, -8.463], [-0.011, 3.236, -8.471], [4.594, 6.451, -8.407], [4.604, 2.224, -8.354], [3.109, 7.636, -8.364], [0.0, 8.673, -7.003], [1.541, 5.465, -6.995], [1.541, 1.086, -6.963], [3.073, 4.382, -6.954], [0.019, 4.36, -6.93], [4.621, 1.066, -6.896], [4.633, 5.406, -6.859], [3.071, -0.003, -6.862], [4.63, 6.534, -5.371], [3.072, 3.267, -5.404], [4.622, 2.187, -5.377], [3.077, 7.609, -5.359], [1.535, 6.524, -5.415], [6.166, 3.266, -5.391], [1.536, 2.175, -5.396], [6.164, 7.627, -5.408], [0.0, 0.0, -3.848], [4.618, 5.442, -3.848], [0.0, 4.354, -3.848], [4.618, 1.088, -3.848], [3.079, 0.0, -3.848], [1.539, 5.442, -3.848], [3.079, 4.354, -3.848], [1.539, 1.088, -3.848], [1.539, 2.177, -2.309], [0.0, 7.619, -2.309], [1.539, 6.531, -2.309], [0.0, 3.265, -2.309], [4.618, 2.177, -2.309], [3.079, 7.619, -2.309], [4.618, 6.531, -2.309], [3.079, 3.265, -2.309], [3.079, 4.354, -0.77], [1.539, 1.088, -0.77], [3.079, 0.0, -0.77], [1.539, 5.442, -0.77], [6.157, 4.354, -0.77], [4.618, 1.088, -0.77], [6.157, 0.0, -0.77], [4.618, 5.442, -0.77], [4.618, 6.531, 0.77], [3.079, 3.265, 0.77], [4.618, 2.177, 0.77], [3.079, 7.619, 0.77], [1.539, 6.531, 0.77], [0.0, 3.265, 0.77], [1.539, 2.177, 0.77], [0.0, 7.619, 0.77], [0.0, 0.0, 2.309], [4.618, 5.442, 2.309], [0.0, 4.354, 2.309], [4.618, 1.088, 2.309], [3.079, 0.0, 2.309], [1.539, 5.442, 2.309], [3.079, 4.354, 2.309], [1.539, 1.088, 2.309], [1.539, 2.177, 3.848], [0.0, 7.619, 3.848], [1.539, 6.531, 3.848], [0.0, 3.265, 3.848], [4.618, 2.177, 3.848], [3.079, 7.619, 3.848], [4.618, 6.531, 3.848], [3.079, 3.265, 3.848], [3.083, 4.372, 5.388], [1.54, 1.083, 5.383], [3.076, -0.011, 5.391], [1.535, 5.453, 5.402], [-0.003, 4.358, 5.395], [4.614, 1.073, 5.376], [0.001, -0.004, 5.388], [4.624, 5.459, 5.397], [1.542, 2.2, 6.886], [4.611, 2.166, 6.894], [6.138, 3.239, 6.914], [3.091, 3.25, 6.907], [3.072, 7.601, 6.944], [4.628, 6.54, 6.968], [0.012, 7.644, 6.956], [1.53, 6.523, 6.974], [1.508, 5.341, 8.4], [4.592, 1.084, 8.431], [1.591, 1.144, 8.443], [3.123, 4.388, 8.436], [0.015, 0.075, 8.464], [4.603, 5.46, 8.466], [3.095, 8.698, 8.448], [6.092, 4.307, 8.494], [1.809, 2.484, 9.759], [4.523, 2.015, 10.059], [1.606, 5.208, 10.277], [1.779, 0.23, 10.326], [4.132, 6.237, 10.336], [6.077, 7.508, 10.455], [6.154, 3.378, 10.587], [3.378, 3.781, 10.802], [5.635, 0.811, 11.505], [1.738, 6.856, 11.61], [3.596, 8.14, 11.508], [5.311, 5.021, 11.795], [1.203, 2.089, 11.976], [3.372, 1.533, 12.321], [1.346, 4.42, 12.487], [5.444, 7.212, 12.562], [3.432, 5.776, 12.89], [5.404, 2.953, 12.958], [1.333, 0.052, 13.005], [5.402, 0.733, 13.731], [1.365, 6.549, 13.795], [3.346, 3.644, 13.583], [3.523, 8.094, 13.958], [5.627, 5.218, 14.07], [1.527, 2.358, 14.104], [5.943, 7.639, 14.933], [1.892, 4.735, 14.92], [3.906, 1.886, 14.863], [4.065, 6.317, 15.233], [6.133, 3.424, 15.267], [2.077, 0.535, 15.26], [6.149, 1.245, 15.982], [2.04, 7.051, 16.032], [4.08, 4.155, 16.027], [4.09, 8.502, 16.429], [6.15, 5.597, 16.474], [2.037, 2.704, 16.493], [6.155, 7.767, 17.238], [2.037, 4.869, 17.233], [4.077, 1.984, 17.191], [3.91, 6.2, 17.588], [5.944, 3.311, 17.567], [1.875, 0.382, 17.533], [5.604, 0.889, 18.372], [1.525, 6.649, 18.473], [3.546, 3.771, 18.469], [3.404, 8.014, 18.776], [5.45, 5.104, 18.78], [1.339, 2.212, 18.715]]}}], "notes_on_the_results": {"notes": ["the search could add or remove atoms at the chemical potentials given, as if from a reservoir, and the interface energy includes what that gained; had the two crystals been their only source, with pure elements left over, the same cells would give 2.59 J/m², or less if those elements reacted in turn", "the learned potential has no spin; in r²SCAN the moments were started parallel, and some may have turned over; no other start was tried, though another order may lie lower, and the real crystal may be antiferromagnetic or nonmagnetic"]}, "run_times": ["structure search with the learned potential PET-MAD (165 atoms): 1,231 s on 16 vCPUs (AMD EPYC).", "r²SCAN relaxation in our DFT code (165 atoms): 495 s on 16 vCPUs (Intel Xeon).", "r²SCAN single point in our DFT code (165 atoms): 3,859 s on 16 vCPUs (Intel Xeon).", "r²SCAN relaxation of the bulk contact, strained and unstrained, in our DFT code (12 atoms): 242 s on 4 vCPUs (AMD EPYC)."]}